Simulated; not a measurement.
{"formula": "MgCd2ZnTe4", "space_group": "I-4", "property": "doping limits", "method": {"name": "r²SCAN+rVV10 supercells of the charged native defects, at one k-point, corrected for their size, and set against HSE06's band edges", "program": "VASP 6.6.1, with our DFT code for the band edges and the permittivity, and pydefect 0.10.1 for the correction", "known_error": "Where two crystals' limits differed by 0.75 eV or more, the one with the lower value had reached the higher measured carrier density in 26 of 26 p-type pairs, mostly against three oxides, and 36 of 47 n-type ones, and in wide gaps the limits can be too hopeful by 0.7 eV or more."}, "notes": ["A limit is the Fermi level at which the first of these native defects costs nothing, and says nothing of whether a dopant dissolves or is shallow.", "The remaining notes are on the crystal's structure and ground state.", "The gap in r²SCAN+rVV10 is typically 20 to 30% too narrow, by our tests.", "With spin–orbit coupling a gap in r²SCAN+rVV10 is usually too narrow, so it needn't be nearer the real one than the gap without."], "caution": "Some of these results are doubtful; see the notes after them.", "values": {"host_band_gap_eV": 2.14, "p_type_limit_above_valence_band_eV": -0.06, "n_type_limit_below_conduction_band_eV": 0.08, "growth_for_these_limits": "the best for each doping"}, "structure": {"cell": {"a": 6.387, "c": 12.766}, "sites": [["Mg", "2a", 0, 0, 0], ["Cd", "2b", 0, 0, 0.5], ["Cd", "2c", 0, 0.5, 0.25], ["Zn", "2d", 0, 0.5, 0.75], ["Te", "8g", 0.2345, 0.2593, 0.8711]], "relaxed_in": "r²SCAN+rVV10", "starting_structure": "a calculated one from the Open Quantum Materials Database"}, "ground_state": {"method": "r²SCAN+rVV10", "program": "our DFT code", "energy_above_hull_meV_per_atom": 8, "magnetic_order": "none"}, "notes_on_the_results": {"notes": ["The limits are from vacancies of Mg, Cd, Zn and Te; interstitial Mg, Cd, Zn and Te; the antisites Te on Mg, Te on Cd, Te on Zn, Mg on Te, Cd on Te and Zn on Te. Net charges are in brackets, with any spin. With its electrons paired, each is taken at its usual charges, or, if it has none, at growing charges of both signs, up to one that is too great for it, and beyond 4 only as far as its ions' full charges lead. Unpaired electrons are tried where one of those states has a level for them. A listed state needn't be the defect's stable one anywhere in the gap, and at a high charge may include carriers that the host traps beside it. The supercell has 48 atoms, and its images lie 11.9 Å apart. There, at one mean-value k-point, away from Γ, VASP relaxed 73 defect structures with PBEsol, and then, with r²SCAN+rVV10, each defect's best at each charge that it held. A relaxation stops, often at its first step in the second functional, once it is predicted to gain under 4 meV more in the first or 8 meV in the second, and that gain is counted. One that runs out of steps may have up to 50 meV left. The size correction (after Kumagai and Oba) uses a static permittivity of 9.5 to 9.6 by axis.", "Aligned by the mean electrostatic potential, HSE06's valence-band top lies 0.25 eV below r²SCAN+rVV10's, and its conduction-band bottom 0.16 eV above r²SCAN+rVV10's, whose gap is 1.74 eV with the supercell's settings. These values leave out spin–orbit coupling, which narrows the ground state's gap by 0.26 eV. The chemical potentials are bounded by the crystal's competing phases, calculated in our DFT code with r²SCAN+rVV10 at 0 K. Any lower form of its own formula is ignored. These energies put the crystal 8 meV per atom above its competing phases of other formulas, which is within the functional's error, so it is taken as level with them, which narrows the chemical potentials' range or fixes them.", "p-type limit: −0.06 eV, counted from the valence-band top into the gap, and so inside the band. Only with the Fermi level there would interstitial Mg (2+) cost nothing. By HSE06's edges that is too near the edge to tell whether p-type doping is hindered. This is with chemical potentials, counted from the elements at 0 K, of −1.97 eV for Mg, −0.95 eV for Cd, −0.98 eV for Zn and −0.09 eV for Te, in equilibrium with solid CdTe from the Materials Project, solid MgTe from the Materials Project, solid ZnTe from the Materials Project and solid MgTe₂ from the Materials Project.", "In that growth, with the Fermi level at the valence-band top, the formation energies, in the order in which the donors would pin it, are 0.11 eV for interstitial Mg (2+), 0.33 eV for interstitial Cd (2+), 0.40 eV for interstitial Zn (2+), 0.76 eV for Te on Mg (2+), 0.86 eV for Te on Cd (2+), 0.88 eV for Te on Zn (2+), 1.11 eV for the Te vacancy (2+), 2.89 eV for Mg on Te (4+), 3.00 eV for Mg on Te (3+, spin 1/2), 1.01 eV for Te on Cd (+, spin 1/2), 1.05 eV for Te on Mg (+, spin 1/2), 2.16 eV for Cd on Te (2+), 1.12 eV for Te on Zn (+, spin 1/2), 2.76 eV for Zn on Te (2+), 2.86 eV for Mg on Te (2+), 1.72 eV for interstitial Cd (+, spin 1/2), 1.81 eV for interstitial Zn (+, spin 1/2), 3.19 eV for Cd on Te (+, spin 1/2), 3.65 eV for Zn on Te (+, spin 1/2) and 4.08 eV for Mg on Te (+, spin 1/2). Where a defect costs more at a greater charge, by these energies it never takes that charge with the Fermi level in the gap. Interstitial Mg (2+) has 4 Te at 2.76 Å, 2 Zn at 3.30 Å and 1 Cd at 3.35 Å.", "n-type limit: 0.08 eV, counted from the conduction-band bottom into the gap. With the Fermi level there, the Mg vacancy (2−) costs nothing. By HSE06's edges that is too near the edge to tell whether n-type doping is hindered. This is with chemical potentials, counted from the elements at 0 K, of −1.03 eV for Mg, 0.00 eV for Cd, −0.03 eV for Zn and −1.03 eV for Te, in equilibrium with elemental Cd, solid CdTe from the Materials Project, solid MgTe from the Materials Project and solid ZnTe from the Materials Project.", "In that growth, with the Fermi level at the conduction-band bottom, the formation energies, in the order in which the acceptors would pin it, are −0.16 eV for the Mg vacancy (2−), −0.12 eV for the Zn vacancy (2−), −0.04 eV for the Cd vacancy (2−), 1.40 eV for the Te vacancy (2−), 4.14 eV for Cd on Te (4−), 4.17 eV for Zn on Te (4−), 3.16 eV for Cd on Te (3−, spin 1/2), 3.26 eV for Zn on Te (3−, spin 1/2), 2.19 eV for Zn on Te (2−), 2.29 eV for Cd on Te (2−), 4.82 eV for Mg on Te (4−), 3.92 eV for Mg on Te (3−, spin 1/2), 1.38 eV for the Mg vacancy (−, spin 1/2), 1.42 eV for the Zn vacancy (−, spin 1/2), 2.97 eV for interstitial Te (2−), 3.08 eV for Mg on Te (2−), 1.55 eV for the Cd vacancy (−, spin 1/2), 1.74 eV for the Te vacancy (−, spin 1/2), 2.04 eV for Cd on Te (−, spin 1/2), 2.13 eV for Zn on Te (−, spin 1/2), 2.93 eV for interstitial Te (−, spin 1/2) and 3.03 eV for Mg on Te (−, spin 1/2). Where a defect costs more at a greater charge, by these energies it never takes that charge with the Fermi level in the gap. Around the Mg vacancy (2−), its 4 nearest Te (at first 2.77 Å away) move about 0.3 Å inwards.", "Te on Mg (4+), Te on Mg (3+), Te on Cd (4+), Te on Cd (3+), Te on Zn (4+), Te on Zn (3+), Cd on Te (4+), Cd on Te (3+), Zn on Te (4+) and Zn on Te (3+) are left out, since each doesn't hold that charge here, and takes electrons from the valence band or from distant atoms. Whether a defect holds a charge was tested only in PBEsol or r²SCAN, so a state that is left out might be held with the Fermi level between r²SCAN's band edge and HSE06's. The p-type limit lies beyond r²SCAN's own band edge, so such a state could pin the Fermi level sooner. A hole or an electron in a wide orbital that is made of a band's own states is taken to move with that band's edge from r²SCAN to HSE06. The formation energies above include that change, which is 0.25 eV for the Mg vacancy (−, spin 1/2), 0.25 eV for the Cd vacancy (−, spin 1/2), 0.25 eV for the Zn vacancy (−, spin 1/2) and 0.16 eV for Zn on Te (3−, spin 1/2)."]}, "run_times": {"this_property": ["Our DFT code, r²SCAN single point, 2 runs (8 atoms): 14 s (128 k-points) and 20 s (32 k-points) on 4 vCPUs.", "Our DFT code, r²SCAN single point with band energies (8 atoms, 32 k-points, bands at 49 k-points): 5 s on 16 vCPUs (AMD EPYC).", "Our DFT code, r²SCAN single point with band energies, 2 runs (8 atoms): 6 s (75 k-points, bands at 4 k-points) and 12 s (32 k-points, bands at 13 k-points) on 4 vCPUs.", "Our DFT code, HSE06 single point with band energies (8 atoms, 32 k-points, bands at 1 k-point): 43 s on 16 vCPUs (Intel Xeon).", "Our DFT code, r²SCAN DFPT Γ-point phonons, permittivity and Born charges with their ground state (8 atoms, 75 k-points, 7×7×7 k-mesh for the density and further k-points of its own for the field's response): 3.4 min on 4 vCPUs (Intel Xeon 6975P-C).", "pydefect, finite-size charge corrections, 115 runs: 1 to 3 s each on 4 vCPUs, summing to 4.1 min.", "Its runs, timed or not, include those on the perfect crystal, and any on an element, but not those behind its hull of competing phases."]}}